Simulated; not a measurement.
{"formula": "NaH2SI", "space_group": "Pmma", "property": "orbital make-up of the electronic states", "method": {"name": "r²SCAN+rVV10, with Löwdin's projections of the states", "program": "our DFT code", "known_error": "In our tests on 61 crystals, our DFT code and VASP agreed within 0.05 eV on a centre and 1 point on a share nine times in ten, but another choice of orbitals often changes a share by 10 to 60% of itself, and typically moves a centre by 0.1 eV, or by 0.3 for an early metal's d and 0.7 for a metal's p."}, "notes": ["Our DFT code projects the states on free atoms' orbitals, made orthogonal by Löwdin's method, and our own script averages over energy, so counts and shares are approximate.", "A shell's centre is the mean energy of the middle 80% of its filled states, over all its element's atoms, and its marks are the means around their 10% and 90% points. Its count includes its share of the bonds, so a formally empty shell has one too.", "Energies are from the valence-band top, and states are counted down to −12 eV, or −17 for S 3p and I 5p. A shell may have gaps between its marks, so its centre is a mean and needn't be a level. Weight in a distant band can pull a mark far out, and the centre too.", "The shares of the highest filled and the lowest empty state are means over any states that are degenerate with them. Those within 0.3 eV can differ, since a flatter band nearby can outweigh that state.", "These states are calculated without spin–orbit coupling, which would split I 5p.", "The remaining notes are on the crystal's structure and ground state.", "The gap in r²SCAN+rVV10 is typically 20 to 30% too narrow, by our tests.", "With spin–orbit coupling a gap in r²SCAN+rVV10 is usually too narrow, so it needn't be nearer the real one than the gap without."], "caution": "Some of these results are doubtful; see the notes after them.", "values": {"filled_shells": {"H 1s": {"electrons_per_atom": 0.6, "centre_eV": -5.18, "lower_mark_eV": -5.8, "upper_mark_eV": -3.8}, "S 3p": {"electrons_per_atom": 4.5, "centre_eV": null, "lower_mark_eV": null, "upper_mark_eV": -0.7}, "I 5p": {"electrons_per_atom": 5.7, "centre_eV": -0.61, "lower_mark_eV": -1.4, "upper_mark_eV": -0.1}}, "shares_within_0.3_eV_of_the_valence_band_top_percent": {"I 5p": 93, "S 3p": 6, "the rest": 1}, "shares_within_0.3_eV_of_the_conduction_band_bottom_percent": {"H 1s": 31, "S 3p": 23, "I 5p": 1, "the rest": 45}, "shares_of_the_highest_filled_state_percent": {"I 5p": 86, "S 3p": 13, "the rest": 1}, "shares_of_the_lowest_empty_state_percent": {"H 1s": 21, "S 3p": 3, "the rest": 75}}, "structure": {"cell": {"a": 7.875, "b": 4.485, "c": 6.617}, "sites": [["Na", "2a", 0, 0, 0], ["H", "4k", 0.25, 0.2172, 0.4635], ["S", "2e", 0.25, 0, 0.3215], ["I", "2f", 0.25, 0.5, 0.8337]], "relaxed_in": "r²SCAN+rVV10", "starting_structure": "a calculated one, made by putting other elements into a structure from the Materials Project or the Crystallography Open Database and relaxing it with the learned potential PET-OMat"}, "ground_state": {"method": "r²SCAN+rVV10", "program": "our DFT code", "energy_above_hull_meV_per_atom": 26, "magnetic_order": "none"}, "notes_on_the_results": {"notes": ["Part of S 3p lies far down, among the s bands, which pull its lower mark down to −5.6 eV, and can pull its centre too, which comes out at −2.93 eV, so neither is given as a value.", "The rest of the states lies in shells that aren't named, such as most elements' outer s, or in no orbital, as between the atoms. At the conduction-band bottom it is so large that the named shells are a poor description. Most metals' empty p shells aren't projected on, so their neighbours' counts and shares take in part of that weight."]}, "run_times": {"this_property": ["Our DFT code, r²SCAN+rVV10 single point with density of states (10 atoms, 96 k-points, 819-point k-mesh for the density of states): 16 s on 16 vCPUs (Intel Xeon)."]}}